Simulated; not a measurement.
{"formula": "CaHfO3", "space_group": "R-3", "property": "band gap under pressure", "method": {"name": "r²SCAN, from cells of slightly less and more volume with the shape and atoms relaxed, at 0 K", "program": "dft", "known_error": "In our tests of r²SCAN on nine mostly stiff crystals without moments, the gap's dE/d ln V was on average 1.0 eV from the measured one and its dE/dP 7 meV per GPa, though a soft crystal's error per GPa can be many times that."}, "notes": ["The slopes leave out spin–orbit coupling, which can change them.", "The remaining notes are on the crystal's structure and ground state.", "The gap in r²SCAN is typically 20 to 30% too narrow, by our tests."], "caution": "Some of these results are doubtful; see the notes after them.", "values": {"gap_slope_with_pressure_meV_per_GPa": null, "gap_slope_with_log_volume_eV": null, "least_direct_gap_slope_with_log_volume_eV": -2.42, "hydrostatic_bulk_modulus_GPa": 137}, "structure": {"cell": {"a": 5.541, "c": 15.222}, "sites": [["Ca", "6c", 0, 0, 0.1382], ["Hf", "6c", 0, 0, 0.3495], ["O", "18f", 0.0204, 0.3912, 0.9235]], "relaxed_in": "r²SCAN", "starting_structure": "a calculated one from the Open Quantum Materials Database"}, "ground_state": {"method": "r²SCAN", "program": "dft", "energy_above_hull_meV_per_atom": 31, "band_gap_eV": 5.66, "band_gap_with_spin_orbit_eV": 5.64, "magnetic_order": "none"}, "notes_on_the_results": {"notes": ["With 2% less and more volume (steps of 0.02 in ln V), and the shape and atoms relaxed, the pressure changes by +2.86 and −2.64 GPa, which is a bulk modulus of 137 GPa. Each 1% of volume changes a by 0.23% and c by 0.53%.", "The r²SCAN gap changes by +46 meV when squeezed and by −54 meV when stretched. Those make no single slope. The squeezed side alone gives a dE/d ln V of −2.28 eV and the stretched side −2.69, and neither counts as a result.", "The least direct gap changes by +45 meV when squeezed and by −52 meV when stretched, so its dE/d ln V is −2.42 eV and its dE/dP is 17.6 meV per GPa.", "The remaining notes are on the crystal's structure and ground state.", "The crystal lies 31 meV per atom above another structure of this formula, one from the Materials Project in space group Pnma."]}, "run_times": {"this_property": ["r²SCAN relaxation in a fixed cell, 5 runs (10 atoms, 320 k-points): from 8 s (1 step) to 13 s (4 steps) on 16 vCPUs (AMD EPYC), summing to 52 s.", "r²SCAN single point with band energies, 3 runs (10 atoms, 4×4×4 k-mesh, bands at 54 k-points): 11 to 15 s each on 4 vCPUs (AMD EPYC), summing to 40 s.", "Together these used 17 vCPU-minutes."]}}